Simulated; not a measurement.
{"formula": "SrMg4Ga2", "space_group": "Cmmm", "property": "surface energy and work function", "of": {"face": "(0 1 0)", "termination": "half a plane of Sr, with Ga at 1.26 Å beneath it as cut"}, "method": {"name": "r²SCAN on a slab", "program": "dft", "known_error": "In our r²SCAN tests, work functions were 0.2 eV too low on average and up to 0.7 (37 faces of 16 crystals), and five elements' mean surface energies within 21% of measurement; compounds' are untested."}, "notes": ["The surface stress is rough: in our test on one face of a metal, it went from 0.8 to 1.9 N/m with the mesh and the thickness.", "The cut leaves half of one plane on each side, and a face that ends in a whole plane can have very different values.", "The cut breaks 19.3 Sr–Ga (3.46 Å), 19.3 Sr–Mg (3.67 Å) and 4.8 Ga–Ga (2.52 Å) bonds per nm², for the two new faces together.", "The slab is bare and stoichiometric. A learned potential (PET-OMat) chose its cut and starting positions, from which r²SCAN relaxed it. A reconstruction may have been missed, and no other thickness was tried."], "values": {"surface_energy_J_per_m2": 0.96, "work_function_eV": 2.52, "tensile_surface_stress_averaged_over_directions_N_per_m": -0.8, "outer_atoms_move_out_from_slab_middle_A": {"Sr": -0.41}}, "structure": {"cell": {"a": 4.556, "b": 16.008, "c": 4.556}, "sites": [["Sr", "2a", 0, 0, 0], ["Mg", "4i", 0, 0.3202, 0], ["Mg", "4j", 0, 0.1794, 0.5], ["Ga", "4j", 0, 0.4214, 0.5]], "relaxed_in": "r²SCAN", "starting_structure": "a calculated one from the Alexandria database", "slab": {"atoms": 28, "thickness_A": 16.0, "surface_cell": {"a": 4.56, "b": 9.11, "gamma": 90.0}}}, "ground_state": {"method": "r²SCAN", "program": "dft", "energy_above_hull_meV_per_atom": 7, "magnetic_order": "none"}, "notes_on_the_results": {"notes": ["Another cut of this face gives 0.8 J/m²."]}, "run_times": {"this_property": ["The learned potential PET-OMat, first guess at the structure, which DFT may not use (7 atoms): 12 s on 4 vCPUs (AMD EPYC).", "The learned potential PET-OMat, screening and relaxations of candidate slabs, 3 runs (at most 112 atoms): from 32 s (1 face) to 2.9 min (13 faces) on 16 vCPUs, summing to 4.1 min.", "r²SCAN relaxation in a fixed cell, 5 runs (cell with vacuum): from 12 s (14 atoms, 64 k-points, 4 steps) to 88 s (21 atoms, 64 k-points, 5 steps) on 16 vCPUs, summing to 3.8 min.", "r²SCAN single point, 10 runs: from 13 s (7 atoms, 1,296 k-points) to 99 s (28 atoms, 54 k-points, cell with vacuum) on 16 vCPUs, summing to 7.2 min.", "Together these used 4.0 vCPU-hours.", "These runs were for 5 cuts of its faces together."]}}